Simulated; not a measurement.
{"formula": "La4CoGa12", "space_group": "Im-3m", "property": "Bader charges", "method": {"name": "r²SCAN, with Bader's analysis of the density", "program": "our DFT code", "known_error": "In our tests on over 100 crystals, our DFT code's and VASP's mean charges of an element differed by 0.01 e in the median, and by about 0.3 e at most, in perchlorates, where our DFT code's match a calculation with all the electrons."}, "notes": ["Sites are numbered by element in the order of the structure's list, and are given only where an element's atoms differ by 0.05 e or more.", "A Bader charge is not an oxidation state: in a salt it's usually smaller, and in an alloy it also counts how the atoms share the space.", "Our own script averages the atoms' charges, and gives any maximum of the density on a bond between two like atoms of a non-metal or metalloid to those atoms.", "Electrons between the atoms, as in an electride, count as an atom's unless the density has a maximum there.", "The remaining notes are on the crystal's structure and ground state.", "r²SCAN puts the magnetic metals Cr, Fe and Co too low in energy beside many of their compounds, so one that has been made can seem unstable, most of all where that element is among its competing phases."], "caution": "The crystal's structure or ground state is in some doubt; see the notes after the results.", "structure": {"cell": {"a": 8.853}, "sites": [["La", "8c", 0.25, 0.25, 0.25], ["Co", "2a", 0, 0, 0], ["Ga", "12d", 0.25, 0, 0.5], ["Ga", "12e", 0.2848, 0, 0]], "relaxed_in": "r²SCAN", "starting_structure": "a guess, made by putting other elements into a known structure and scaling its cell"}, "values": {"mean_charges_e": {"La": 1.28, "Co": -0.35, "Ga": -0.4}, "charges_of_unlike_sites_e": {"Ga1": -0.43, "Ga2": -0.36}, "mean_basin_volumes_Å3": {"La": 21.5, "Co": 16.2, "Ga": 20.4}}, "ground_state": {"method": "r²SCAN", "program": "our DFT code", "energy_above_hull_meV_per_atom": 130, "magnetic_order": "antiferromagnetic", "kind_of_order_is_decided_in_this_method": false}, "notes_on_the_results": {"notes": ["The remaining notes are on the crystal's structure and ground state.", "The magnetic order is undecided, since the lowest states are too close to rank with confidence. Only some starts reach its moments, and DFT often gives such a metal moments that the real one lacks, so this one's may not be real."]}, "run_times": {"this_property": ["Our DFT code, r²SCAN single point with Bader charges (34 atoms, 500 k-points, spin-polarised): 16 min on 16 vCPUs (Intel Xeon)."]}}